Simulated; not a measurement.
{"formula": "Mg3Pd13", "space_group": "Amm2", "property": "plasma frequency and Fermi velocity", "method": {"name": "r²SCAN", "program": "The DFT code and BoltzTraP2 26.3.1", "known_error": "In our tests on 28 metals, its plasma frequencies missed the measured ones by 13% in the median and were mostly too high, most of all in the magnets Fe and FeSn, at 1.7 and 2.6 times the measured."}, "notes": ["BoltzTraP2 interpolated the bands from 15195 irreducible k-points. The sums over the Fermi surface are at 300 K, without spin–orbit coupling. The plasma frequency is Drude's, unscreened. All electrons are taken to have one mean free path λ, which isn't calculated. Correlations that make electrons heavier are left out."], "structure": {"cell": {"a": 7.976, "b": 7.718, "c": 7.856}, "sites": [["Mg", "2a", 0, 0, 0], ["Mg", "4c", 0.2593, 0, 0.2828], ["Pd", "2a", 0, 0, 0.5267], ["Pd", "2b", 0.5, 0, 0.0217], ["Pd", "2b", 0.5, 0, 0.525], ["Pd", "4c", 0.2479, 0, 0.7702], ["Pd", "4d", 0, 0.2364, 0.2666], ["Pd", "4e", 0.5, 0.2493, 0.773], ["Pd", "8f", 0.248, 0.245, 0.0243]], "relaxed_in": "r²SCAN", "starting_structure": "a calculated one from the Alexandria database"}, "values": {"plasma_frequency_eV": 4.15, "rms_fermi_velocity_1e5_m_per_s": 3.38, "resistivity_times_mean_free_path_1e-16_ohm_m2": 11.4, "lowest_plasma_frequency_eV": 3.98, "highest_plasma_frequency_eV": 4.29, "resistivity_times_mean_free_path_along_best_axis_1e-16_ohm_m2": 10.6, "resistivity_times_mean_free_path_along_worst_axis_1e-16_ohm_m2": 12.2}, "ground_state": {"method": "r²SCAN", "program": "dft", "energy_above_hull_meV_per_atom": 15, "magnetic_order": "none"}, "notes_on_the_results": {"notes": ["The plasma frequency is 4.29 eV along c, 4.17 along b and 3.98 along a, with a root mean square of 4.15. On their own k-mesh, these sums have 0.87 states per eV and atom at the Fermi level.", "The resistivity times λ is 10.6 × 10⁻¹⁶ Ω m² along c, 11.6 along a and 12.2 along b, with a harmonic mean of 11.4."]}, "run_times": {"this_property": ["r²SCAN single point with band energies, 55 runs (16 atoms, 192 k-points): from 21 s (bands at 62 k-points) to 3.1 min (bands at 584 k-points) on 16 vCPUs, summing to 80 min.", "BoltzTraP2, band interpolation and Boltzmann transport, 5 runs (16 atoms, 16 bands): from 13 s (154 irreducible k-points) to 47 s (2,618 irreducible k-points) on 4 vCPUs (AMD EPYC), summing to 1.8 min.", "BoltzTraP2, band interpolation and Boltzmann transport, 2 runs (16 atoms, 16 bands): 2.7 min (7,212 irreducible k-points) and 13 min (15,195 irreducible k-points) on 32 vCPUs (AMD EPYC).", "Together these used 30 vCPU-hours."]}}